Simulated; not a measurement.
{"formula": "Ba3P2Se8", "space_group": "P-3m1", "property": "effective masses", "method": {"name": "r²SCAN+rVV10 without spin–orbit coupling or phonons, as the bare bands' conductivity masses, averaged over each edge's carriers at 300 K", "program": "The DFT code and BoltzTraP2 26.3.1", "known_error": "In our tests against HSE06 with spin–orbit coupling, r²SCAN's mean masses were 8% off for the electrons of 12 semiconductors and 13% off for the holes of nine, which were mostly too light."}, "notes": ["A carrier's mass is the harmonic mean over directions.", "The distance to the next band is the least at one k-point, among the states within 0.1 eV of the edge.", "Values are capped at 50 mₑ. A heavier mass is only rough, and the interpolation's noise can make it far too light."], "caution": "The crystal's structure or ground state is in some doubt; see the notes after the results.", "values": {"electron_mass_mₑ": 0.36, "electron_masses_by_direction_mₑ": {"in the ab plane": 0.3, "along c": 0.6}, "electron_density_of_states_mass_mₑ": 0.37, "effective_density_of_conduction_states_at_300_K_per_cm3": 5.6e+18, "conduction_bottom_at": "A", "distance_to_the_next_conduction_band_eV": 0.62, "hole_mass_mₑ": 0.6, "hole_masses_by_direction_mₑ": {"in the ab plane": 0.4, "along c": "over 50"}, "hole_density_of_states_mass_mₑ": 1.3, "effective_density_of_valence_states_at_300_K_per_cm3": 3.7e+19, "valence_top_at": "Γ", "distance_to_the_next_valence_band_eV": 0.3}, "structure": {"cell": {"a": 6.94, "c": 9.024}, "sites": [["Ba", "1a", 0, 0, 0], ["Ba", "2d", "1/3", "2/3", 0.3751], ["P", "2d", "1/3", "2/3", 0.7847], ["Se", "2d", "1/3", "2/3", 0.0243], ["Se", "6i", 0.1648, 0.8352, 0.6893]], "relaxed_in": "r²SCAN+rVV10", "starting_structure": "a guess, made by putting other elements into another crystal's structure, and relaxing or resizing it with learned potentials"}, "ground_state": {"method": "r²SCAN+rVV10", "program": "dft", "energy_above_hull_meV_per_atom": 29, "magnetic_order": "none"}, "notes_on_the_results": {"notes": ["Holes, whose edge lies at Γ: 0.40 mₑ in the ab plane and 82 along c, with a harmonic mean of 0.60. Their density-of-states mass, with all bands and valleys, is 1.30 mₑ. At the edge's own wavevector, the next band lies 0.34 eV lower. Among the states within 0.1 eV of the edge, that vertical distance falls to about 0.30 eV.", "The remaining notes are on the crystal's structure and ground state.", "Another structure of this formula, one from the Materials Project in space group P2_1/c, lies 22 meV per atom below the crystal.", "At its size, the gap in r²SCAN+rVV10 is typically 20 to 40% too narrow, by our tests, and can be under half the real one."]}, "run_times": {"this_property": ["r²SCAN+rVV10 single point with band energies, 6 runs (13 atoms, 72 k-points): from 9 s (bands at 24 k-points) to 24 s (bands at 320 k-points) on 16 vCPUs (AMD EPYC), summing to 98 s.", "BoltzTraP2, band interpolation and Boltzmann transport (13 atoms, 7 bands, 326 irreducible k-points): 9 s on 4 vCPUs (AMD EPYC).", "Together these used 27 vCPU-minutes."]}}